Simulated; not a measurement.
{"formula": "C11H9N5O8", "space_group": "Cc", "property": "relaxed structure and formation energy", "method": {"name": "r²SCAN+rVV10", "program": "dft", "known_error": "On molecular and organic crystals with hydrogen in our tests, none with a Hubbard U, it put 14 formation energies 0.1 eV per atom below their measured enthalpies, and made volumes 5% too small, on average. Its competing phases and elements may have used any of our builds. Put on one zero, their energies agreed within 0.13 meV per atom in nine of ten, but about one magnetic run in fifty ended in another state."}, "notes": ["The hull is built from a list of measured and predicted phases of these elements, in the same method. Most of those were relaxed by a learned potential and then loosely by DFT, which in a few left the potential's cell as it was.", "The formation energy leaves out zero-point energy, which matters with so much hydrogen, and in our tests those of compounds rich in N–H bonds lay 0.06 to 0.19 eV per atom below their measured enthalpies.", "The cohesive energy is relative to free atoms, and not to free molecules.", "An organic compound can lie far above the hull and still keep, since its bonds change only over high barriers.", "The groups are judged by their atoms' distances, and leave out bonds to metals.", "A label such as C1 counts that element's sites, in the structure's order.", "The formation energy is relative to graphite, H₂ molecules, O₂ molecules and N₂ molecules.", "Our list of phases has no other structure of this formula, so none was compared."], "caution": "Some of these results are doubtful; see the notes after them.", "structure": {"cell": {"a": 9.894, "b": 8.835, "c": 14.152, "beta": 96.52}, "sites": [["C", "4a", 0, 0.0089, 0], ["C", "4a", 0.0009, 0.0811, 0.4194], ["C", "4a", 0.0563, 0.2231, 0.4277], ["C", "4a", 0.0575, 0.0399, 0.5892], ["C", "4a", 0.1137, 0.1827, 0.5981], ["C", "4a", 0.1145, 0.2876, 0.5181], ["C", "4a", 0.2629, 0.2455, 0.0372], ["C", "4a", 0.3054, 0.2992, 0.203], ["C", "4a", 0.328, 0.1032, 0.0538], ["C", "4a", 0.368, 0.1627, 0.2208], ["C", "4a", 0.3802, 0.0638, 0.1449], ["H", "4a", 0.0567, 0.0324, 0.151], ["H", "4a", 0.172, 0.3963, 0.9402], ["H", "4a", 0.2129, 0.4425, 0.1002], ["H", "4a", 0.2194, 0.2236, 0.8932], ["H", "4a", 0.2907, 0.3831, 0.2562], ["H", "4a", 0.3747, 0.0806, 0.4948], ["H", "4a", 0.4075, 0.1315, 0.2923], ["H", "4a", 0.4311, 0.0441, 0.6582], ["H", "4a", 0.4575, 0.4595, 0.8506], ["O", "4a", 0.0158, 0.2433, 0.265], ["O", "4a", 0.0815, 0.4447, 0.3429], ["O", "4a", 0.1597, 0.4185, 0.5248], ["O", "4a", 0.1738, 0.1324, 0.7573], ["O", "4a", 0.2177, 0.3555, 0.7062], ["O", "4a", 0.333, 0.017, 0.9759], ["O", "4a", 0.3797, 0.3093, 0.411], ["O", "4a", 0.447, 0.2582, 0.5581], ["N", "4a", 0.0512, 0.3097, 0.3402], ["N", "4a", 0.172, 0.2273, 0.6928], ["N", "4a", 0.2096, 0.2897, 0.9505], ["N", "4a", 0.2557, 0.3364, 0.113], ["N", "4a", 0.4385, 0.3452, 0.489]], "relaxed_in": "r²SCAN+rVV10", "before_relaxation": {"source": "a measured one from the Crystallography Open Database", "space_group": "Cc", "cell": {"a": 10.659, "b": 8.8, "c": 14.279, "beta": 96.35}, "sites": [["C", "4a", 0, 0.0087, 0], ["C", "4a", 0.0001, 0.0812, 0.4206], ["C", "4a", 0.0521, 0.2233, 0.4292], ["C", "4a", 0.0539, 0.0405, 0.5872], ["C", "4a", 0.1064, 0.1832, 0.5954], ["C", "4a", 0.1091, 0.2877, 0.517], ["C", "4a", 0.2619, 0.2495, 0.0337], ["C", "4a", 0.302, 0.2989, 0.1979], ["C", "4a", 0.322, 0.1061, 0.0482], ["C", "4a", 0.3599, 0.162, 0.2134], ["C", "4a", 0.3701, 0.065, 0.1372], ["H", "4a", 0.0546, 0.0221, 0.1397], ["H", "4a", 0.187, 0.389, 0.9421], ["H", "4a", 0.221, 0.432, 0.1001], ["H", "4a", 0.222, 0.234, 0.9041], ["H", "4a", 0.2944, 0.3648, 0.2478], ["H", "4a", 0.357, 0.048, 0.4751], ["H", "4a", 0.3922, 0.1333, 0.274], ["H", "4a", 0.4101, 0.0284, 0.6472], ["H", "4a", 0.4653, 0.4544, 0.8621], ["O", "4a", 0.0094, 0.2489, 0.2685], ["O", "4a", 0.078, 0.4412, 0.3423], ["O", "4a", 0.1513, 0.4182, 0.5232], ["O", "4a", 0.1541, 0.1409, 0.7538], ["O", "4a", 0.2098, 0.3521, 0.7013], ["O", "4a", 0.3248, 0.0236, 0.9693], ["O", "4a", 0.3899, 0.3043, 0.4148], ["O", "4a", 0.4508, 0.26, 0.5592], ["N", "4a", 0.0453, 0.3125, 0.3422], ["N", "4a", 0.1614, 0.2288, 0.6891], ["N", "4a", 0.2127, 0.2944, 0.9491], ["N", "4a", 0.2554, 0.3385, 0.1088], ["N", "4a", 0.443, 0.3434, 0.4904]]}}, "values": {"formation_energy_eV_per_atom": -0.233, "energy_above_hull_meV_per_atom": 467, "cohesive_energy_eV_per_atom": 4.86, "band_gap_eV": 1.71, "gap_is_direct": false, "least_direct_gap_eV": 1.73, "density_g_per_cm3": 1.83, "volume_Å3_per_atom": 9.31, "magnetic_order": "none", "covalent_groups_of_non_metals_per_formula_unit": {"C6H2N3O7": 1, "C5H7N2O": 1}, "dimensions_of_bonding": 0, "is_polar": true, "nearest_neighbours_Å": {"H–O": 0.98, "H–N": 1.01, "C–H": 1.08, "O–N": 1.23, "C–O": 1.24, "C–N": 1.34, "C–C": 1.37}, "neighbours": {"C1, C3 and C5": "2 C at 1.37 to 1.46 Å and 1 N at 1.43 to 1.45 Å", "C2, C4, C10 and C11": "1 H at 1.08 Å and 2 C at 1.37 to 1.40 Å (C–C–C 119 to 120°)", "C6 and C9": "1 O at 1.24 to 1.34 Å and 2 C at 1.38 to 1.46 Å", "C7": "2 N at 1.34 and 1.35 Å and 1 C at 1.42 Å", "C8": "1 H at 1.08 Å, 1 N at 1.35 Å and 1 C at 1.37 Å (N–C–C 120°)", "H1, H5, H7, H8 and H9": "1 C at 1.08 Å", "H2 and H4": "1 N at 1.01 to 1.02 Å, facing 1 O at 2.04 to 2.09 Å (N–H···O 135 to 158°)", "H3": "1 N at 1.04 Å, facing 1 O at 1.67 Å (N–H···O 150°)", "H6": "1 O at 0.98 Å, facing 1 O at 1.91 Å (O–H···O 168°)", "O1, O2, O4, O5, O7 and O8": "1 N at 1.23 to 1.24 Å", "O3": "1 C at 1.24 Å", "O6": "1 H at 0.98 Å and 1 C at 1.34 Å", "N1, N2 and N5": "2 O at 1.23 to 1.24 Å (122 to 123° apart) and 1 C at 1.43 to 1.45 Å", "N3": "2 H at 1.01 and 1.02 Å (119° apart) and 1 C at 1.34 Å", "N4": "1 H at 1.04 Å and 2 C at 1.35 Å (C–N–C 124°)"}, "lowest_mixture_of_other_formulas": [{"formula": "C3H3O3N3", "space_group": "C2/c", "share_of_atoms": 0.485, "formation_energy_eV_per_atom": -0.711, "structure_is_from": "the Materials Project"}, {"formula": "NH4HCO3", "space_group": "Pccn", "share_of_atoms": 0.303, "formation_energy_eV_per_atom": -0.965, "structure_is_from": "the Materials Project"}, {"formula": "C", "share_of_atoms": 0.167}, {"formula": "CO2", "space_group": "Pa-3", "share_of_atoms": 0.045, "formation_energy_eV_per_atom": -1.384, "structure_is_from": "the Materials Project"}], "energy_above_that_mixture_meV_per_atom": 467}, "measured": ["Measured at 295 K: a = 10.659 Å, b = 8.800 Å, c = 14.279 Å and β = 96.35° (Crystal Growth & Design, 2011; COD 4501066). The relaxed volume is 7.7% smaller. In the measured cell, the relaxed fractional coordinates put every atom but H within 0.19 Å of its measured place, and every H within 0.40 Å. A measured place of H is often rough, above all where it was found with X-rays, which hardly see H and put it too near the atom that it is bonded to. One N atom's 2 nearest O in the measured crystal lie at a mean of 1.20 Å, and in the relaxed one the same atoms lie at a mean of 1.23 Å. Either the calculation or the measurement may be at fault, since published coordinates are often much less sure than the cell."], "notes_on_the_results": {"notes": ["DFT reaches this structure both by itself and after a learned potential has taken the relaxation's first steps. No distortion of lower symmetry was looked for, except any that an order of spins or orbitals brings, so the crystal may be unstable against one.", "Its volume ends 8% smaller and its cell's a ends 7% shorter than in the measured structure from which it began. The calculation leaves out thermal and zero-point expansion.", "The strongest bonds, judged by their lengths, form separate C₆H₂O₇N₃ and C₅H₇ON₂ groups, and the shortest contact between those is H–O at 1.67 Å. Between atoms other than H it is O–N at 2.62 Å.", "No moments survive from a start with parallel spins.", "The band gap is indirect, from Γ to a point near k = (0.28, 0.42, −0.11). The least direct gap lies at a point near k = (0, 0.17, 0). Here k is in the reciprocal axes of the conventional cell.", "In our tests on crystals of molecules, so narrow a gap in r²SCAN+rVV10 was typically 25 to 40% narrower than HSE06's, which may itself be too narrow."]}, "run_times": {"relaxation_and_ground_state": ["The learned potential PET-MAD, first guess at the structure, which DFT may not use (66 atoms): 30 s on 4 vCPUs (Intel Xeon).", "r²SCAN+rVV10 single point, 2 runs (66 atoms, 16 k-points, spin-polarised): 12 to 14 s each on 16 vCPUs (AMD EPYC).", "r²SCAN+rVV10 relaxation, 6 runs (66 atoms): from 16 s (16 k-points, 2 steps) to 30 s (16 k-points, 13 steps) on 16 vCPUs, summing to 2.3 min.", "r²SCAN+rVV10 single point with band energies, 3 runs (66 atoms, 16 k-points): from 16 s (bands at 15 k-points) to 35 s (bands at 29 k-points) on 16 vCPUs, summing to 71 s.", "Together these used 65 vCPU-minutes."]}}